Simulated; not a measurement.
{"formula": "LaAuTe2", "space_group": "Pbcm", "property": "electronic permittivity and Born charges", "method": {"name": "HSE06 perturbation theory, with the ions held, on the structure from r²SCAN+rVV10", "program": "dft", "known_error": "In our tests of HSE06 on 19 crystals without moments, the electronic permittivity was typically 2% from the measured one, and at worst 35% too low."}, "notes": ["The structure's stability wasn't tested in HSE06.", "The values leave out spin–orbit coupling.", "The remaining notes are on the crystal's structure and ground state.", "Without spin–orbit coupling, a narrow gap in r²SCAN+rVV10 of a compound of Sb, Te, Hg or Tl can be too wide as well as too narrow.", "With spin–orbit coupling a gap in r²SCAN+rVV10 is usually too narrow, so it needn't be nearer the real one than the gap without."], "caution": "Some of these results are doubtful; see the notes after them.", "structure": {"cell": {"a": 6.837, "b": 8.085, "c": 8.445}, "sites": [["La", "4d", 0.1765, 0.0449, 0.25], ["Au", "4c", 0.4927, 0.25, 0], ["Te", "4c", 0.9083, 0.25, 0], ["Te", "4d", 0.3655, 0.4229, 0.25]], "relaxed_in": "r²SCAN+rVV10", "starting_structure": "a calculated one from the Open Quantum Materials Database"}, "values": {"electronic_permittivity": null, "refractive_index": null, "principal_refractive_indices": null, "birefringence": null, "reflectance_below_the_gap": null, "electronic_polarisability_Å3_per_formula_unit": null, "electronic_permittivity_tensor": null, "born_charges_e": null}, "ground_state": {"method": "r²SCAN+rVV10", "program": "dft", "energy_above_hull_meV_per_atom": 25, "magnetic_order": "none"}, "notes_on_the_results": {"notes": ["Those differ slightly, which adds to the error of any difference between the runs, and can by itself fail a check.", "The numbers that follow are only as calculated, and are too unsure to count as results. The response to a field didn't converge with the k-points of our usual mesh, and no finer one was run.", "Electronic permittivity ε∞, with the ions held: 10.33 along a, 10.71 along b and 11.74 along c, with a mean of 10.92. Well below the gap and above the vibrations, the mean gives a refractive index of 3.305, and the birefringence is 0.213.", "Born charges in e, as means over directions: La +4.45 (principal values +4.05, +4.24 and +5.06), Au +0.52 (principal values −0.09, +0.68 and +0.97), Te1 −2.78 (principal values −3.38, −2.61 and −2.36), Te2 −2.19 (principal values −2.89, −2.19 and −1.49).", "Where the gap without exact exchange is narrow or closed, as it is here, HSE06's electronic permittivity can be far off."]}, "run_times": {"this_property": ["HSE06 single point (16 atoms, 16 k-points): 47 s on 16 vCPUs (Intel Xeon).", "HSE06 DFPT permittivity and Born charges with their ground state (16 atoms, 16 k-points): 30 min on 32 vCPUs (Intel Xeon).", "r²SCAN DFPT permittivity and Born charges with their ground state (16 atoms, 16 k-points): 4.1 min on 16 vCPUs (Intel Xeon).", "r²SCAN DFPT permittivity and Born charges with their ground state (16 atoms, 54 k-points, further k-points of its own for the field's response): 2.8 min on 16 vCPUs (Intel Xeon).", "Together these used 18 vCPU-hours."]}}